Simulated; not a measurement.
{"formula": "WNi2Ru", "space_group": "P4/mmm", "property": "Mössbauer parameters", "of": {"nucleus": "99Ru"}, "method": {"name": "r²SCAN", "program": "dft", "known_error": "In our tests its isomer shifts missed 11 measured ones by 0.06 mm/s on average, of a range of 1.9."}, "notes": ["The parameters are for atoms at rest. Velocities are for the γ ray of 89.4 keV. The coupling is eQVzz, for the excited level's tabulated quadrupole moment Q of +231 mb (Stone, IAEA, INDC(NDS)-0833, 2021).", "The isomer shift is against Ru metal, from the density at the nucleus by a straight line that is fitted to the measured shifts of 11 sites. Four of those are complex ions, which we calculated in salts of our own choice. We haven't compared this nucleus's calculated couplings with measured ones.", "Spin–orbit coupling is left out, which can move the gradients at and beside W. In our tests it moved some heavy elements' by next to nothing, and Bi's in Bi₂Se₃ by over half."], "structure": {"cell": {"a": 3.634, "c": 3.781}, "sites": [["W", "1a", 0, 0, 0], ["Ni", "2e", 0, 0.5, 0.5], ["Ru", "1c", 0.5, 0.5, 0]], "relaxed_in": "r²SCAN", "starting_structure": "a calculated one from the Alexandria database"}, "values": {"sites": {"Ru": {"isomer_shift_mm_per_s": 0.04, "quadrupole_coupling_mm_per_s": -0.29, "Vzz_1e21_V_per_m2": -3.78, "asymmetry": 0, "Vzz_axis": "along c"}}}, "ground_state": {"method": "r²SCAN", "program": "dft", "energy_above_hull_meV_per_atom": 53, "magnetic_order": "none"}, "notes_on_the_results": {"notes": ["By Löwdin's projections, Ru's d orbitals hold 7.41 electrons, and dxy + dx²−y² − (dxz + dyz)/2 − dz² is −0.04, with z along the axis of Vzz. These counts move charge from anions to cations, so they compare only between sites with like neighbours, and to about 0.03 electron. A positive imbalance makes Vzz more positive, but uneven p orbitals, which aren't counted, often outweigh it."]}, "run_times": {"this_property": ["r²SCAN single point with electric field gradients (4 atoms, 19,360 k-points): 13 s on 16 vCPUs (AMD EPYC).", "r²SCAN single point with electric field gradients (4 atoms, 7,680 k-points): 37 s on 4 vCPUs (Intel Xeon).", "r²SCAN single point (4 atoms, 3,888 k-points): 34 s on 4 vCPUs (Intel Xeon).", "Together these used 8.2 vCPU-minutes."]}}